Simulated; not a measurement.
{"formula": "Cu2V7S12", "space_group": "P-1", "property": "band gap", "method": {"name": "HSE06, without phonons or spin–orbit coupling", "program": "dft", "known_error": "In our tests HSE06 and r²SCAN disagreed on which magnets are half-metals, as on Co₂MnSi and Co₂FeSi, and we have no test of one spin's gap against measurement."}, "notes": ["HSE06 exaggerates a metal's splitting of the spins, and can make a half-metal of one that really has no such gap, or no moments.", "The calculation keeps the crystal's symmetry, so it could miss a gap that needs orbitals or charges to order, or atoms to pair.", "The remaining notes are on the crystal's structure and ground state.", "Without a U, r²SCAN can turn an insulating sulfide or selenide with moments into a metal, as r²SCAN did GaV₄S₈ in our tests, though most such metals had no gap in HSE06 either.", "r²SCAN can give a metal moments that are too large, or that the real one lacks, and can choose the wrong order.", "r²SCAN's large moments on V made several metals' volumes over 5% too large in our tests."], "structure": {"cell": {"a": 6.838, "b": 6.654, "c": 8.219, "alpha": 105, "beta": 88.14, "gamma": 105.5}, "sites": [["Cu", "2i", 0.3317, 0.3374, 0.3425], ["V", "1a", 0, 0, 0], ["V", "2i", 0.0671, 0.3592, 0.8339], ["V", "2i", 0.2735, 0.9794, 0.4956], ["V", "2i", 0.3982, 0.6886, 0.1775], ["S", "2i", 0.013, 0.0346, 0.3084], ["S", "2i", 0.1509, 0.604, 0.369], ["S", "2i", 0.1855, 0.7321, 0.9715], ["S", "2i", 0.3134, 0.296, 0.0171], ["S", "2i", 0.3474, 0.3684, 0.6451], ["S", "2i", 0.4831, 0.9334, 0.698]], "relaxed_in": "r²SCAN", "starting_structure": "a calculated one from the Alexandria database"}, "values": {"band_gap_eV": 0.0, "gap_of_one_spin_eV": 1.26}, "ground_state": {"method": "r²SCAN", "program": "dft", "energy_above_hull_meV_per_atom": 45, "band_gap_eV": 0.0, "magnetic_order": "ferromagnetic"}, "notes_on_the_results": {"notes": ["The valence and conduction bands overlap, by at least 0.12 eV.", "It is a half-metal in HSE06: the minority spin has a gap of 1.26 eV, with the Fermi level about 0.2 eV above the gap's lower edge.", "In r²SCAN it is a half-metal too."]}, "run_times": {"this_property": ["HSE06 single point with band energies, 2 runs (21 atoms, 48 k-points, bands at 11 k-points, spin-polarised): 2.7 min each on 32 vCPUs (Intel Xeon).", "PBEsol+U single point, 6 runs (21 atoms, 12 k-points, spin-polarised): 31 to 51 s each on 4 vCPUs (Intel Xeon), summing to 3.8 min.", "PBEsol+U search for the lowest filling of the orbitals (21 atoms, 12 k-points, spin-polarised, light settings): 7.9 min on 4 vCPUs (Intel Xeon).", "Together these used 3.7 vCPU-hours."]}}